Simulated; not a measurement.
{"formula": "EuMo6S8", "space_group": "P-1", "property": "electric field gradients and quadrupole couplings", "method": {"name": "r²SCAN", "program": "dft", "known_error": "In our tests on 74 crystals, none a known magnet or with a U, 83 quadrupole couplings lay typically 10% from the measured ones, but small ones can be far off, and in four salts with nearly degenerate d orbitals Fe's Mössbauer splittings were mostly 1.6 to 3 times too large."}, "notes": ["The gradients are for atoms at rest. Vzz is the tensor's principal value of largest size. A coupling is the size of eQVzz/h, for the isotope's tabulated quadrupole moment Q (Stone, IAEA, INDC(NDS)-0833, 2021). A site's number counts its element's sites in the structure's order.", "Spin–orbit coupling is left out, which can move the gradients at and beside Eu. In our tests it moved some heavy elements' by next to nothing, and Bi's in Bi₂Se₃ by over half.", "We haven't compared a gradient at Eu with measurement, so the known error doesn't cover it.", "The gradients are those of the magnetic state, whose order, uneven filling of the orbitals or slight distortion can give a site a gradient or an asymmetry that the structure's symmetry forbids. Where it makes a site's atoms differ, the largest is given. An NQR line leaves out the hyperfine field of that order, which would split it.", "The remaining notes are on the crystal's structure and ground state.", "The crystal's structure is within 0.1 Å of space group R-3.", "r²SCAN puts Eu's filled 4f levels too high, which narrows the gap of a compound of divalent Eu or closes it, and its volume can be 5% too small.", "r²SCAN can choose the wrong magnetic order in a metal."], "caution": "Some of these results are doubtful; see the notes after them.", "structure": {"cell": {"a": 6.532, "b": 6.577, "c": 6.586, "alpha": 89.37, "beta": 89.4, "gamma": 88.88}, "sites": [["Eu", "1a", 0, 0, 0], ["Mo", "2i", 0.233, 0.561, 0.42], ["Mo", "2i", 0.4189, 0.23, 0.5615], ["Mo", "2i", 0.4376, 0.5815, 0.7697], ["S", "2i", 0.1262, 0.3791, 0.7446], ["S", "2i", 0.2463, 0.2412, 0.2441], ["S", "2i", 0.2561, 0.8751, 0.6224], ["S", "2i", 0.3788, 0.7423, 0.1262]], "relaxed_in": "r²SCAN", "starting_structure": "a measured one from the Crystallography Open Database"}, "values": {"sites": {"Eu": {"Vzz_1e21_V_per_m2": -15.1, "asymmetry": 0.03, "isotope": "151Eu", "quadrupole_coupling_size_MHz": 329, "highest_NQR_line_MHz": 98.7}, "Mo1": {"Vzz_1e21_V_per_m2": -3.09, "asymmetry": 0.48, "isotope": "95Mo", "quadrupole_coupling_size_MHz": 1.65, "highest_NQR_line_MHz": 0.474}, "Mo2": {"Vzz_1e21_V_per_m2": 3.19, "asymmetry": 0.85, "isotope": "95Mo", "quadrupole_coupling_size_MHz": 1.7, "highest_NQR_line_MHz": 0.46}, "Mo3": {"Vzz_1e21_V_per_m2": -3.1, "asymmetry": 0.86, "isotope": "95Mo", "quadrupole_coupling_size_MHz": 1.65, "highest_NQR_line_MHz": 0.445}, "S1": {"Vzz_1e21_V_per_m2": -3.53, "asymmetry": 0.71, "Vzz_axis": "at 60° to its shortest bond (to Mo)", "isotope": "33S", "quadrupole_coupling_size_MHz": 5.93, "highest_NQR_line_MHz": 3.2}, "S2": {"Vzz_1e21_V_per_m2": 0.82, "asymmetry": 0.27, "Vzz_axis": "at 84° to its shortest bond (to Mo)", "isotope": "33S", "quadrupole_coupling_size_MHz": 1.38, "highest_NQR_line_MHz": 0.699}, "S3": {"Vzz_1e21_V_per_m2": -3.31, "asymmetry": 0.68, "Vzz_axis": "at 57° to its shortest bond (to Mo)", "isotope": "33S", "quadrupole_coupling_size_MHz": 5.55, "highest_NQR_line_MHz": 2.98}, "S4": {"Vzz_1e21_V_per_m2": -3.1, "asymmetry": 0.81, "Vzz_axis": "at 62° to its shortest bond (to Mo)", "isotope": "33S", "quadrupole_coupling_size_MHz": 5.21, "highest_NQR_line_MHz": 2.88}}}, "ground_state": {"method": "r²SCAN", "program": "dft", "energy_above_hull_meV_per_atom": 0, "magnetic_order": "ferromagnetic", "kind_of_order_is_decided_in_this_method": false}, "notes_on_the_results": {"notes": ["By Löwdin's projections, S1's p orbital along the axis of Vzz holds 1.57 electrons, and the two across it 1.49 each on average; S3's p orbital along the axis of Vzz holds 1.57 electrons, and the two across it 1.49 each on average; S4's p orbital along the axis of Vzz holds 1.57 electrons, and the two across it 1.49 each on average. These counts move charge from anions to cations, so they compare only between sites with like neighbours, and to about 0.03 electron. In our tests an imbalance of under 0.2 electron followed the gradient poorly.", "At Eu, Mo1, Mo2 and Mo3, a coarser mesh of k-points may change the gradient by up to a quarter, or by 0.04 × 10²¹ V/m² where it is small.", "Where the asymmetry is near 1, Vzz's sign and axis say little.", "The remaining notes are on the crystal's structure and ground state.", "The magnetic order is undecided, since the lowest states are too close to rank with confidence.", "The ground state's Fermi level lies about 0.4 eV below a gap of about 1.1 eV, with 2 holes between them for every 15 atoms."]}, "run_times": {"this_property": ["r²SCAN single point with electric field gradients, 2 runs (15 atoms, spin-polarised): 2.2 min (320 k-points) and 3.4 min (686 k-points) on 16 vCPUs (AMD EPYC).", "r²SCAN single point (15 atoms, 320 k-points, spin-polarised): 2.7 min on 16 vCPUs (AMD EPYC).", "Together these used 2.2 vCPU-hours."]}}